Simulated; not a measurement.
{"formula": "Co3Al2Si3O12", "space_group": "Ia-3d", "property": "phonon spectrum", "method": {"name": "harmonic phonons by finite displacements in r²SCAN+U", "program": "The DFT code for the forces and phonopy 4.13 for the interpolation, with our own scripts for the force constants and sums", "known_error": "In our tests of r²SCAN on magnetic insulators, mostly with a U, the highest optical frequency at Γ, without any longitudinal shift, was typically 1% from the measured one and at worst 35% (17 crystals), and the entropy, which lacks the spins' part, up to 22% too low (4)."}, "notes": ["The force constants are from frozen waves at 2 distinct wavevectors, on a superlattice that is at least 11 Å across.", "The LO–TO splitting is from Born charges and ε∞ found by perturbation theory with PBEsol+U, on the crystal as relaxed in PBEsol+U, with a U of 3.32 eV on Co, so the longitudinal modes and the highest frequency are less sure than the rest.", "The sums over the modes are given whether or not the crystal survives to each temperature, and leave out anharmonicity, thermal expansion and the spins' part.", "An instability between the calculated wavevectors could be missed, as could a weak one to a uniform strain.", "The Debye temperature is that of a Debye spectrum with the same mean frequency, and can lie far from the usual one, which rests on the sound waves.", "The dispersion's lines are in the reciprocal axes of the conventional cell, and run from Γ up to the wave that doubles the primitive cell. A point with * is interpolated, which is least sure for the lowest branches, and can make a real mode imaginary. At ζ = 0 the longitudinal modes have their shift for that direction. Only the lowest and the highest modes are listed, and … stands for the rest.", "The remaining notes are on the crystal's structure and ground state.", "In our tests on oxides, the gap in r²SCAN with a U missed measured ones by 0.5 eV on average, and was about as often too wide as too narrow.", "r²SCAN+U can choose the wrong magnetic order, or give one to a crystal that really has none."], "structure": {"cell": {"a": 11.456}, "sites": [["Co", "24c", 0.125, 0, 0.25], ["Al", "16a", 0, 0, 0], ["Si", "24d", 0.375, 0, 0.25], ["O", "96h", 0.0339, 0.0514, 0.6528]], "relaxed_in": "r²SCAN+U (U = 2.3 eV on Co)", "starting_structure": "a measured one from the Crystallography Open Database"}, "values": {"has_imaginary_modes": false, "highest_frequency_cm-1": 1039, "optical_frequencies_at_gamma_cm-1": [85, 85, 85, 87, 87, 87, 92, 92, 92, 100, 100, 100, 109, 109, 109, 112, 112, 112, 134, 134, 134, 141, 149, 149, 149, 151, 151, 151, 159, 159, 167, 183, 183, 183, 185, 185, 185, 188, 188, 188, 206, 206, 216, 216, 216, 216, 216, 218, 218, 218, 221, 221, 221, 226, 231, 231, 231, 261, 261, 261, 267, 267, 267, 273, 273, 273, 287, 287, 287, 298, 298, 298, 298, 298, 298, 312, 312, 315, 322, 322, 322, 330, 330, 330, 335, 335, 335, 341, 341, 341, 344, 344, 344, 349, 349, 349, 349, 349, 371, 371, 371, 373, 373, 373, 373, 373, 373, 373, 375, 375, 377, 377, 377, 385, 406, 406, 406, 414, 414, 414, 423, 423, 425, 446, 446, 446, 448, 448, 448, 455, 455, 455, 464, 466, 466, 466, 484, 484, 484, 486, 486, 487, 489, 489, 489, 497, 497, 497, 500, 500, 500, 513, 513, 513, 523, 523, 533, 533, 533, 545, 545, 552, 555, 557, 557, 557, 573, 573, 573, 584, 584, 586, 586, 586, 620, 620, 620, 626, 626, 626, 629, 629, 629, 631, 631, 631, 632, 632, 694, 857, 857, 857, 859, 859, 870, 870, 870, 871, 871, 871, 873, 873, 873, 876, 876, 876, 895, 895, 898, 898, 898, 900, 900, 900, 903, 909, 909, 909, 916, 933, 933, 935, 935, 941, 941, 941, 954, 954, 954, 960, 960, 960, 1011, 1039, 1039, 1039, 1039], "frequencies_at_zone_boundary_cm-1": {"H": [81, 81, 81, 81, 83, 83, 96, 96, 96, 96, 96, 96, 110, 110, 110, 110, 115, 115, 116, 116, 116, 116, 116, 116, 148, 148, 148, 148, 150, 150, 150, 150, 150, 150, 179, 179, 190, 190, 190, 190, 190, 190, 201, 201, 201, 201, 201, 201, 244, 244, 244, 244, 244, 244, 250, 250, 263, 263, 263, 263, 263, 263, 265, 265, 265, 265, 265, 265, 279, 279, 279, 279, 281, 281, 282, 282, 282, 282, 282, 282, 310, 310, 310, 310, 311, 311, 311, 311, 311, 311, 329, 329, 329, 329, 329, 329, 358, 358, 358, 358, 367, 367, 367, 367, 367, 367, 389, 389, 392, 392, 392, 392, 392, 392, 416, 416, 416, 416, 416, 416, 424, 424, 424, 424, 430, 430, 430, 430, 430, 430, 450, 450, 457, 457, 457, 457, 457, 457, 468, 468, 468, 468, 468, 468, 490, 490, 490, 490, 490, 490, 515, 515, 521, 521, 521, 521, 526, 526, 526, 526, 526, 526, 537, 537, 537, 537, 537, 537, 598, 598, 598, 598, 605, 605, 605, 605, 605, 605, 608, 608, 608, 608, 608, 608, 619, 619, 645, 645, 645, 645, 645, 645, 857, 857, 857, 857, 868, 868, 868, 868, 868, 868, 886, 886, 886, 886, 890, 890, 890, 890, 890, 890, 893, 893, 893, 893, 893, 893, 908, 908, 908, 908, 908, 908, 933, 933, 965, 965, 965, 965, 965, 965, 987, 987, 1024, 1024, 1024, 1024, 1024, 1024]}, "dispersion_cm-1": {"(ζ, 0, 0)": {"ζ = 0": [0, 0, 0, 85, 85, 87, 87, 87, 92, 92, 92, 95, 100, 100, 100, 109, 109, 112, 112, 112, 128, 134, 134, 134, 141, 149, 149, 151, 151, 151, 151, 159, 159, "…", 960, 960, 1011, 1022, 1039, 1039, 1039, 1039], "ζ = 1/2*": [59, 59, 84, 84, 86, 86, 90, 92, 92, 92, 93, 95, 101, 101, 105, 108, 110, 110, 111, 111, 127, 128, 128, "…", 1016, 1024, 1031, 1033, 1033, 1033], "ζ = 1": [81, 81, 81, 81, 83, 83, 96, 96, 96, 96, 96, 96, 110, 110, 110, 110, 115, 115, 116, 116, 116, 116, 116, 116, 148, 148, 148, 148, 150, 150, 150, 150, 150, 150, 179, 179, 190, 190, 190, 190, 190, 190, 201, 201, 201, 201, 201, 201, 244, 244, 244, 244, 244, 244, 250, 250, 263, 263, 263, 263, 263, 263, 265, 265, 265, 265, 265, 265, "…", 908, 908, 908, 908, 908, 908, 933, 933, 965, 965, 965, 965, 965, 965, 987, 987, 1024, 1024, 1024, 1024, 1024, 1024]}, "(ζ, ζ, 0)": {"ζ = 0": [0, 0, 0, 85, 85, 87, 87, 87, 92, 92, 92, 95, 100, 100, 100, 109, 109, 112, 112, 112, 128, 134, 134, 134, 141, 149, 149, 151, 151, 151, 151, 159, 159, "…", 960, 960, 1011, 1022, 1039, 1039, 1039, 1039], "ζ = 1/4*": [45, 50, 78, 84, 84, 86, 87, 89, 89, 89, 92, 99, 99, 100, 101, 109, "…", 1022, 1033, 1034, 1037, 1038], "ζ = 1/2*": [73, 73, 80, 80, 84, 84, 90, 90, 91, 91, 98, 98, 104, 104, 106, 106, 112, 112, 117, 117, 123, 123, 129, 129, 142, 142, 145, 145, 156, 156, "…", 966, 966, 975, 975, 1022, 1022, 1026, 1026, 1037, 1037]}, "(ζ, ζ, ζ)": {"ζ = 0": [0, 0, 0, 85, 85, 87, 87, 87, 92, 92, 92, 95, 100, 100, 100, 109, 109, 112, 112, 112, 128, 134, 134, 134, 141, 149, 149, 151, 151, 151, 151, 159, 159, "…", 960, 960, 1011, 1022, 1039, 1039, 1039, 1039], "ζ = 1/2*": [77, 77, 77, 77, 88, 88, 88, 88, 101, 101, 101, 101, 102, 102, 102, 102, 114, 114, 114, 114, 130, 130, 130, 130, 140, 140, 140, 140, 153, 153, 153, 153, 177, 177, 177, 177, 188, 188, 188, 188, 193, 193, 193, 193, 194, 194, 194, 194, 217, 217, 217, 217, 241, 241, 241, 241, 256, 256, 256, 256, "…", 930, 930, 930, 930, 934, 934, 934, 934, 952, 952, 952, 952, 1002, 1002, 1002, 1002, 1034, 1034, 1034, 1034], "ζ = 1": [81, 81, 81, 81, 83, 83, 96, 96, 96, 96, 96, 96, 110, 110, 110, 110, 115, 115, 116, 116, 116, 116, 116, 116, 148, 148, 148, 148, 150, 150, 150, 150, 150, 150, 179, 179, 190, 190, 190, 190, 190, 190, 201, 201, 201, 201, 201, 201, 244, 244, 244, 244, 244, 244, 250, 250, 263, 263, 263, 263, 263, 263, 265, 265, 265, 265, 265, 265, "…", 908, 908, 908, 908, 908, 908, 933, 933, 965, 965, 965, 965, 965, 965, 987, 987, 1024, 1024, 1024, 1024, 1024, 1024]}}, "density_of_states": {"bin_width_cm-1": 100, "percent_of_modes": [5, 14, 14, 15, 14, 12, 6, 0, 10, 8, 2]}, "mean_frequency_cm-1": 464, "mean_frequency_by_element_cm-1": {"Co": 149, "Al": 431, "Si": 589, "O": 518}, "debye_temperature_of_the_mean_frequency_K": 891, "widest_gap_cm-1": 163, "branch_groups": [{"branches": 192, "range_cm-1": [0, 694], "kinetic_energy_percent": {"O": 57, "Co": 19, "Al": 12, "Si": 12}}, {"branches": 48, "range_cm-1": [857, 1039], "kinetic_energy_percent": {"O": 70, "Si": 29}}], "zero_point_energy_meV_per_atom": 86.4, "vibrational_free_energy_meV_per_atom": {"50 K": 86, "100 K": 85, "200 K": 79, "298 K": 66, "600 K": -4, "1000 K": -150}, "vibrational_entropy_J_per_K_mol_atoms": {"50 K": 0.8, "100 K": 3.2, "200 K": 9.4, "298 K": 15.2, "600 K": 28.9, "1000 K": 40.6}, "isochoric_heat_capacity_J_per_K_mol_atoms": {"50 K": 1.9, "100 K": 5.7, "200 K": 12.4, "298 K": 16.6, "600 K": 22.0, "1000 K": 23.8}, "isochoric_specific_heat_at_298_K_J_per_g_K": 0.657, "mean_on_site_force_constant_N_per_m": {"Co": 101, "Al": 330, "Si": 719, "O": 313}, "rms_displacement_along_one_axis_at_298_K_Å": {"Co": 0.096, "Al": 0.059, "Si": 0.055, "O": 0.071}, "rms_displacement_along_one_axis_at_0_K_Å": {"Co": 0.048, "Al": 0.042, "Si": 0.039, "O": 0.052}}, "ground_state": {"method": "r²SCAN+U", "program": "dft", "energy_above_hull_meV_per_atom": 13, "magnetic_order": "antiferromagnetic"}, "notes_on_the_results": {"notes": ["The optical frequencies at Γ are without the shift of the longitudinal modes, which takes none above the highest.", "The zone's boundary is listed only where a wave doubles the cell. The softest mode there has 98% of its kinetic energy on Co. Co moves furthest.", "The forces are those of its calculated antiferromagnetic order at 0 K."]}, "run_times": {"this_property": ["r²SCAN+U single point, 19 runs (spin-polarised): from 33 s (80 atoms, 16 k-points) to 2.9 min (160 atoms, 2×2×2 k-mesh) on 16 vCPUs, summing to 32 min.", "PBEsol+U single point, 2 runs (80 atoms, 3×3×3 k-mesh, spin-polarised): 55 to 59 s each on 4 vCPUs (Intel Xeon).", "PBEsol+U single point (80 atoms, 4×4×4 k-mesh, spin-polarised): 20 s on 16 vCPUs (AMD EPYC).", "PBEsol+U search for the lowest filling of the orbitals (80 atoms, 2×2×2 k-mesh, spin-polarised, light settings): 77 s on 16 vCPUs (AMD EPYC).", "PBEsol+U relaxation (80 atoms, 3×3×3 k-mesh, spin-polarised, 6 steps): 7 s on one H100 GPU.", "PBEsol+U single point with band energies (80 atoms, 4×4×4 k-mesh, bands at 23 k-points, spin-polarised): 67 s on 16 vCPUs (AMD EPYC).", "PBEsol+U single point with band energies, 2 runs (80 atoms, 4×4×4 k-mesh, spin-polarised): 3.1 min (bands at 11 k-points) and 4.6 min (bands at 23 k-points) on 4 vCPUs (Intel Xeon 6975P-C).", "PBEsol+U DFPT permittivity and Born charges with their ground state (80 atoms, 3×3×3 k-mesh, further k-points of its own for the field's response, spin-polarised): 10 s on one H100 GPU.", "phonopy, phonon spectrum and thermal properties from given force constants (80 atoms): 13 s on 4 vCPUs (AMD EPYC).", "phonopy, phonon density of states from given force constants (80 atoms): 4 s on 4 vCPUs (AMD EPYC).", "phonopy, phonon dispersion from given force constants (80 atoms): 4 s on 4 vCPUs (AMD EPYC).", "Together these used 10 vCPU-hours and 17 s of an H100."]}}